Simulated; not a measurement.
{"material": "Si₀.₂₁₈₇₅Ge₀.₇₅Sn₀.₀₃₁₂₅/Ge on Ge(110)", "family": "junctions of silicon, germanium and tin", "design": {"substrate": "Ge", "face": "110", "first": "Si0.21875Ge0.75Sn0.03125", "second": "Ge"}, "junction": "Si₀.₂₁₈₇₅Ge₀.₇₅Sn₀.₀₃₁₂₅/Ge on Ge(110)", "substrate": "Ge", "face": "110", "method": "VASP. Each layer is strained to the substrate's lattice and relaxed in r²SCAN+rVV10. Its band edges are HSE06's, plus the shift that spin–orbit coupling gives the valence edge in r²SCAN. A superlattice of the two, relaxed in r²SCAN, lines them up. An alloy's conduction edge is the centre of its lowest unfolded valley. Its valence edge comes from the centre of its cell's three top levels, split again by the standard three-band formula, with its parents' calculated splitting under this strain and the cell's own strength of spin–orbit coupling.", "check_against_measurements": {"summary": "Against 19 measured junctions on (001), the barrier for holes missed by 0.10 eV on average, which passed narrowly. Most were measured by only one laboratory each, 17 have pure silicon as one side, and only three differ in tin, by up to 10%. The four barriers for electrons all join silicon to alloys with at most 35% germanium, so those in germanium-rich or tin alloys are unchecked, as are junctions of germanium with its tin alloys, the (110) face and the gaps.", "properties": {"barrier for holes": {"bar": "met", "least_change_taken_as_resolved": "0.2 eV"}, "barrier for electrons": {"bar": "missed, with only four measured junctions against the six needed, though those were 0.05 eV off on average", "least_change_taken_as_resolved": "0.2 eV"}}}, "limits": "The atoms are at rest and the interfaces abrupt. Each layer is taken as coherent and uniform, whether or not it could be grown so. This method's gaps are mostly too small, by up to about 0.3 eV in cubic III–V compounds, 0.5 in cubic II–VI ones and 0.9 in ZnO, so it can close a narrow gap that is really open. Against the centre of the top levels in cells of 256 atoms, in r²SCAN without spin–orbit coupling, an alloy's valence edge was mostly within 0.04 eV, but up to 0.12 too low in alloys of very unlike anions, whose highest, partly localised level lay up to 0.18 above it. The small cell also mixes the valleys, so the conduction edge can lie 0.3 eV above the cell's lowest level, and is then uncertain by about 0.1.", "definition": "A barrier is the step in energy that a carrier meets in passing from the first layer into the second, as the mean of the superlattice's two interfaces. For electrons it is the second layer's conduction edge less the first's, and for holes the first layer's valence edge less the second's.", "barriers_eV": {"HSE06": {"electrons": -0.014, "holes": -0.1}, "HSE06 with spin–orbit coupling": {"electrons": -0.014, "holes": -0.123}}, "alignment_as_calculated": "of type I, with both carriers in the second layer, though its smaller barrier is near enough to zero for the method's error to change the type", "first_layer": {"material": "Si0.21875Ge0.75Sn0.03125", "cell": "one special quasirandom structure of 32 atoms", "unstrained_a_by_Vegards_law_A": 5.63, "mean_strain_in_plane_percent": 0.36, "strain_along_growth_axis_percent": -0.26, "mean_tensile_stress_in_plane_GPa": 0.8, "mean_bond_lengths_A": {"Ge–Ge": 2.45, "Ge–Sn": 2.574, "Si–Ge": 2.416, "Si–Si": 2.368, "Si–Sn": 2.535}, "band_gap_eV": {"HSE06": 0.927, "HSE06 with spin–orbit coupling": 0.853}, "HSE06_valleys_above_conduction_edge_eV": {"L": [0.0, 0.0, 0.07, 0.05], "Δ": [0.06, 0.05, 0.05], "X": [0.16, 0.14, 0.15], "Γ": [0.39]}, "splitting_of_top_two_valence_bands_from_its_parents_under_this_strain_eV": 0.029, "small_cells_own_highest_level_above_the_valence_edge_eV": 0.011, "structure_before_relaxing": {"cell_A": [[7.99, 0.0, 0.0], [0.0, 11.3, 0.0], [0.0, 0.0, 7.945]], "symbols": ["Si", "Si", "Ge", "Ge", "Ge", "Si", "Ge", "Ge", "Ge", "Ge", "Ge", "Ge", "Ge", "Ge", "Ge", "Ge", "Ge", "Si", "Ge", "Ge", "Ge", "Ge", "Si", "Sn", "Si", "Ge", "Ge", "Ge", "Ge", "Ge", "Ge", "Si"], "positions_A": [[0.0, 0.0, 0.993], [0.0, 1.412, 2.979], [1.998, 2.825, 2.979], [1.998, 4.238, 0.993], [0.0, 0.0, 4.966], [0.0, 1.412, 6.952], [1.998, 2.825, 6.952], [1.998, 4.238, 4.966], [0.0, 5.65, 0.993], [0.0, 7.062, 2.979], [1.998, 8.475, 2.979], [1.998, 9.888, 0.993], [0.0, 5.65, 4.966], [0.0, 7.062, 6.952], [1.998, 8.475, 6.952], [1.998, 9.888, 4.966], [3.995, 0.0, 0.993], [3.995, 1.412, 2.979], [5.993, 2.825, 2.979], [5.993, 4.238, 0.993], [3.995, 0.0, 4.966], [3.995, 1.412, 6.952], [5.993, 2.825, 6.952], [5.993, 4.238, 4.966], [3.995, 5.65, 0.993], [3.995, 7.062, 2.979], [5.993, 8.475, 2.979], [5.993, 9.888, 0.993], [3.995, 5.65, 4.966], [3.995, 7.062, 6.952], [5.993, 8.475, 6.952], [5.993, 9.888, 4.966]]}, "structure_after_relaxing": {"cell_A": [[7.99, 0.0, 0.0], [0.0, 11.3, 0.0], [0.0, 0.0, 7.942]], "symbols": ["Si", "Si", "Ge", "Ge", "Ge", "Si", "Ge", "Ge", "Ge", "Ge", "Ge", "Ge", "Ge", "Ge", "Ge", "Ge", "Ge", "Si", "Ge", "Ge", "Ge", "Ge", "Si", "Sn", "Si", "Ge", "Ge", "Ge", "Ge", "Ge", "Ge", "Si"], "positions_A": [[0.011, 0.026, 0.992], [0.009, 1.371, 2.939], [1.998, 2.773, 2.973], [2.021, 4.243, 0.997], [-0.032, 0.024, 4.968], [-0.014, 1.391, 6.994], [1.971, 2.798, 6.954], [1.99, 4.222, 4.959], [-0.008, 5.637, 0.993], [0.008, 7.09, 2.964], [1.994, 8.503, 2.953], [1.965, 9.938, 0.992], [0.081, 5.714, 4.961], [0.012, 7.094, 6.961], [1.998, 8.508, 6.973], [1.998, 9.908, 4.963], [3.982, 0.003, 1.016], [3.987, 1.384, 2.966], [5.992, 2.699, 2.883], [5.968, 4.214, 0.972], [4.027, 0.002, 4.941], [4.012, 1.407, 6.962], [6.021, 2.724, 7.046], [6.0, 4.193, 4.981], [4.002, 5.633, 0.988], [3.987, 7.072, 2.933], [5.996, 8.503, 2.996], [6.023, 9.931, 0.997], [3.914, 5.708, 4.965], [3.984, 7.077, 6.991], [5.992, 8.509, 6.931], [5.993, 9.901, 4.96]]}}, "second_layer": {"material": "Ge", "cell": "four atoms", "unstrained_a_by_Vegards_law_A": 5.65, "mean_strain_in_plane_percent": 0.0, "strain_along_growth_axis_percent": -0.0, "mean_tensile_stress_in_plane_GPa": -0.1, "mean_bond_lengths_A": {"Ge–Ge": 2.447}, "band_gap_eV": {"HSE06": 0.812, "HSE06 with spin–orbit coupling": 0.716}, "HSE06_valleys_above_conduction_edge_eV": {"L": [-0.0, -0.0, 0.0, 0.0], "Γ": [0.09], "Δ": [0.24, 0.24, 0.24], "X": [0.44, 0.44, 0.44]}, "r2SCAN_splitting_of_top_two_valence_bands_eV": 0.0, "structure_before_relaxing": {"cell_A": [[3.995, 0.0, 0.0], [0.0, 5.65, 0.0], [0.0, 0.0, 3.995]], "symbols": ["Ge", "Ge", "Ge", "Ge"], "positions_A": [[0.0, 0.0, 0.999], [0.0, 1.412, 2.996], [1.998, 2.825, 2.996], [1.998, 4.238, 0.999]]}, "structure_after_relaxing": {"cell_A": [[3.995, 0.0, 0.0], [0.0, 5.65, 0.0], [0.0, 0.0, 3.995]], "symbols": ["Ge", "Ge", "Ge", "Ge"], "positions_A": [[0.0, 0.0, 0.999], [0.0, 1.412, 2.996], [1.998, 2.825, 2.996], [1.998, 4.238, 0.999]]}}, "superlattice_before_relaxing": {"cell_A": [[7.99, 0.0, 0.0], [0.0, 11.3, 0.0], [0.0, 0.0, 31.864]], "symbols": ["Si", "Si", "Ge", "Ge", "Ge", "Si", "Ge", "Ge", "Ge", "Ge", "Ge", "Ge", "Ge", "Ge", "Ge", "Ge", "Ge", "Si", "Ge", "Ge", "Ge", "Ge", "Si", "Sn", "Si", "Ge", "Ge", "Ge", "Ge", "Ge", "Ge", "Si", "Si", "Si", "Ge", "Ge", "Ge", "Si", "Ge", "Ge", "Ge", "Ge", "Ge", "Ge", "Ge", "Ge", "Ge", "Ge", "Ge", "Si", "Ge", "Ge", "Ge", "Ge", "Si", "Sn", "Si", "Ge", "Ge", "Ge", "Ge", "Ge", "Ge", "Si", "Ge", "Ge", "Ge", "Ge", "Ge", "Ge", "Ge", "Ge", "Ge", "Ge", "Ge", "Ge", "Ge", "Ge", "Ge", "Ge", "Ge", "Ge", "Ge", "Ge", "Ge", "Ge", "Ge", "Ge", "Ge", "Ge", "Ge", "Ge", "Ge", "Ge", "Ge", "Ge", "Ge", "Ge", "Ge", "Ge", "Ge", "Ge", "Ge", "Ge", "Ge", "Ge", "Ge", "Ge", "Ge", "Ge", "Ge", "Ge", "Ge", "Ge", "Ge", "Ge", "Ge", "Ge", "Ge", "Ge", "Ge", "Ge", "Ge", "Ge", "Ge", "Ge", "Ge", "Ge"], "positions_A": [[0.011, 0.026, 0.992], [0.009, 1.371, 2.939], [1.998, 2.773, 2.973], [2.021, 4.243, 0.997], [7.958, 0.024, 4.968], [7.976, 1.391, 6.994], [1.971, 2.798, 6.954], [1.99, 4.222, 4.959], [7.983, 5.637, 0.993], [0.008, 7.09, 2.964], [1.994, 8.503, 2.953], [1.965, 9.938, 0.992], [0.081, 5.714, 4.961], [0.012, 7.094, 6.961], [1.998, 8.508, 6.973], [1.998, 9.908, 4.963], [3.982, 0.003, 1.016], [3.987, 1.384, 2.966], [5.992, 2.699, 2.883], [5.968, 4.214, 0.972], [4.027, 0.002, 4.941], [4.012, 1.407, 6.962], [6.021, 2.724, 7.046], [6.0, 4.193, 4.981], [4.002, 5.633, 0.988], [3.987, 7.072, 2.933], [5.996, 8.503, 2.996], [6.023, 9.931, 0.997], [3.914, 5.708, 4.965], [3.984, 7.077, 6.991], [5.992, 8.509, 6.931], [5.993, 9.901, 4.96], [0.011, 0.026, 8.934], [0.009, 1.371, 10.88], [1.998, 2.773, 10.914], [2.021, 4.243, 8.938], [7.958, 0.024, 12.909], [7.976, 1.391, 14.935], [1.971, 2.798, 14.896], [1.99, 4.222, 12.9], [7.983, 5.637, 8.934], [0.008, 7.09, 10.905], [1.994, 8.503, 10.894], [1.965, 9.938, 8.934], [0.081, 5.714, 12.902], [0.012, 7.094, 14.902], [1.998, 8.508, 14.915], [1.998, 9.908, 12.905], [3.982, 0.003, 8.958], [3.987, 1.384, 10.908], [5.992, 2.699, 10.824], [5.968, 4.214, 8.913], [4.027, 0.002, 12.883], [4.012, 1.407, 14.904], [6.021, 2.724, 14.988], [6.0, 4.193, 12.923], [4.002, 5.633, 8.93], [3.987, 7.072, 10.875], [5.996, 8.503, 10.938], [6.023, 9.931, 8.938], [3.914, 5.708, 12.906], [3.984, 7.077, 14.933], [5.992, 8.509, 14.872], [5.993, 9.901, 12.901], [7.99, 0.0, 16.882], [7.99, 1.412, 18.879], [1.998, 2.825, 18.879], [1.998, 4.238, 16.882], [7.99, 0.0, 20.877], [7.99, 1.412, 22.875], [1.998, 2.825, 22.875], [1.998, 4.238, 20.877], [7.99, 0.0, 24.872], [7.99, 1.412, 26.87], [1.998, 2.825, 26.87], [1.998, 4.238, 24.872], [7.99, 0.0, 28.867], [7.99, 1.412, 30.865], [1.998, 2.825, 30.865], [1.998, 4.238, 28.867], [7.99, 5.65, 16.882], [7.99, 7.062, 18.879], [1.998, 8.475, 18.879], [1.998, 9.888, 16.882], [7.99, 5.65, 20.877], [7.99, 7.062, 22.875], [1.998, 8.475, 22.875], [1.998, 9.888, 20.877], [7.99, 5.65, 24.872], [7.99, 7.062, 26.87], [1.998, 8.475, 26.87], [1.998, 9.888, 24.872], [7.99, 5.65, 28.867], [7.99, 7.062, 30.865], [1.998, 8.475, 30.865], [1.998, 9.888, 28.867], [3.995, 0.0, 16.882], [3.995, 1.412, 18.879], [5.993, 2.825, 18.879], [5.993, 4.238, 16.882], [3.995, 0.0, 20.877], [3.995, 1.412, 22.875], [5.993, 2.825, 22.875], [5.993, 4.238, 20.877], [3.995, 0.0, 24.872], [3.995, 1.412, 26.87], [5.993, 2.825, 26.87], [5.993, 4.238, 24.872], [3.995, 0.0, 28.867], [3.995, 1.412, 30.865], [5.993, 2.825, 30.865], [5.993, 4.238, 28.867], [3.995, 5.65, 16.882], [3.995, 7.062, 18.879], [5.993, 8.475, 18.879], [5.993, 9.888, 16.882], [3.995, 5.65, 20.877], [3.995, 7.062, 22.875], [5.993, 8.475, 22.875], [5.993, 9.888, 20.877], [3.995, 5.65, 24.872], [3.995, 7.062, 26.87], [5.993, 8.475, 26.87], [5.993, 9.888, 24.872], [3.995, 5.65, 28.867], [3.995, 7.062, 30.865], [5.993, 8.475, 30.865], [5.993, 9.888, 28.867]]}, "superlattice_after_relaxing": {"cell_A": [[7.99, 0.0, 0.0], [0.0, 11.3, 0.0], [0.0, 0.0, 31.864]], "symbols": ["Si", "Si", "Ge", "Ge", "Ge", "Si", "Ge", "Ge", "Ge", "Ge", "Ge", "Ge", "Ge", "Ge", "Ge", "Ge", "Ge", "Si", "Ge", "Ge", "Ge", "Ge", "Si", "Sn", "Si", "Ge", "Ge", "Ge", "Ge", "Ge", "Ge", "Si", "Si", "Si", "Ge", "Ge", "Ge", "Si", "Ge", "Ge", "Ge", "Ge", "Ge", "Ge", "Ge", "Ge", "Ge", "Ge", "Ge", "Si", "Ge", "Ge", "Ge", "Ge", "Si", "Sn", "Si", "Ge", "Ge", "Ge", "Ge", "Ge", "Ge", "Si", "Ge", "Ge", "Ge", "Ge", "Ge", "Ge", "Ge", "Ge", "Ge", "Ge", "Ge", "Ge", "Ge", "Ge", "Ge", "Ge", "Ge", "Ge", "Ge", "Ge", "Ge", "Ge", "Ge", "Ge", "Ge", "Ge", "Ge", "Ge", "Ge", "Ge", "Ge", "Ge", "Ge", "Ge", "Ge", "Ge", "Ge", "Ge", "Ge", "Ge", "Ge", "Ge", "Ge", "Ge", "Ge", "Ge", "Ge", "Ge", "Ge", "Ge", "Ge", "Ge", "Ge", "Ge", "Ge", "Ge", "Ge", "Ge", "Ge", "Ge", "Ge", "Ge", "Ge", "Ge"], "positions_A": [[0.007, 0.011, 1.017], [0.009, 1.365, 2.945], [1.997, 2.766, 2.971], [2.026, 4.249, 1.009], [7.954, 0.031, 4.975], [7.973, 1.397, 6.992], [1.969, 2.8, 6.952], [1.988, 4.219, 4.955], [7.988, 5.64, 1.002], [0.011, 7.103, 2.964], [1.995, 8.519, 2.95], [1.967, 9.924, 0.963], [0.081, 5.715, 4.954], [0.01, 7.095, 6.956], [1.997, 8.511, 6.966], [1.996, 9.92, 4.961], [3.984, 0.011, 0.999], [3.985, 1.38, 2.958], [5.992, 2.693, 2.853], [5.961, 4.249, 0.969], [4.029, 0.008, 4.937], [4.013, 1.412, 6.959], [6.02, 2.73, 7.039], [6.0, 4.19, 4.96], [3.994, 5.647, 1.015], [3.982, 7.086, 2.947], [5.993, 8.508, 3.009], [6.019, 9.928, 1.009], [3.912, 5.705, 4.963], [3.983, 7.078, 6.984], [5.991, 8.511, 6.928], [5.993, 9.907, 4.965], [0.008, 0.029, 8.923], [0.006, 1.377, 10.859], [1.997, 2.774, 10.904], [2.022, 4.247, 8.932], [7.955, 0.029, 12.875], [7.975, 1.395, 14.886], [1.969, 2.789, 14.886], [1.991, 4.218, 12.893], [7.982, 5.64, 8.93], [0.007, 7.089, 10.903], [1.993, 8.505, 10.891], [1.963, 9.941, 8.929], [0.082, 5.711, 12.901], [0.015, 7.101, 14.895], [1.999, 8.52, 14.909], [1.995, 9.919, 12.898], [3.982, 0.006, 8.954], [3.987, 1.39, 10.9], [5.992, 2.707, 10.828], [5.966, 4.219, 8.909], [4.029, 0.007, 12.872], [4.012, 1.397, 14.904], [6.022, 2.713, 15.013], [5.998, 4.192, 12.943], [4.0, 5.637, 8.918], [3.987, 7.074, 10.859], [5.995, 8.504, 10.928], [6.023, 9.933, 8.932], [3.912, 5.704, 12.882], [3.982, 7.097, 14.88], [5.993, 8.509, 14.841], [5.995, 9.908, 12.882], [7.996, 0.016, 16.856], [7.99, 1.417, 18.871], [1.999, 2.83, 18.879], [1.993, 4.23, 16.868], [7.994, -0.006, 20.868], [7.992, 1.405, 22.876], [1.999, 2.822, 22.878], [1.999, 4.237, 20.881], [7.992, -0.001, 24.884], [7.991, 1.406, 26.892], [1.998, 2.823, 26.879], [1.998, 4.233, 24.878], [7.991, -0.002, 28.903], [7.988, 1.409, 30.918], [1.997, 2.833, 30.873], [1.996, 4.24, 28.874], [7.985, 5.646, 16.87], [7.987, 7.047, 18.878], [1.997, 8.457, 18.881], [1.994, 9.9, 16.911], [7.991, 5.648, 20.884], [7.992, 7.062, 22.88], [1.998, 8.474, 22.881], [2.0, 9.876, 20.876], [7.991, 5.648, 24.877], [7.991, 7.064, 26.872], [1.998, 8.475, 26.874], [1.999, 9.886, 24.878], [7.988, 5.652, 28.867], [7.987, 7.055, 30.87], [1.997, 8.463, 30.87], [1.999, 9.879, 28.876], [3.993, -0.009, 16.899], [3.999, 1.417, 18.886], [5.994, 2.833, 18.908], [6.001, 4.201, 16.887], [3.995, -0.004, 20.878], [3.996, 1.406, 22.879], [5.994, 2.818, 22.884], [5.994, 4.238, 20.899], [3.995, -0.002, 24.879], [3.995, 1.408, 26.879], [5.993, 2.82, 26.87], [5.994, 4.232, 24.877], [3.994, -0.003, 28.879], [3.996, 1.423, 30.866], [5.992, 2.835, 30.844], [5.994, 4.239, 28.853], [4.004, 5.635, 16.854], [4.002, 7.046, 18.864], [5.997, 8.469, 18.865], [5.999, 9.891, 16.869], [3.998, 5.651, 20.88], [3.996, 7.062, 22.882], [5.994, 8.476, 22.876], [5.993, 9.881, 20.868], [3.997, 5.648, 24.884], [3.995, 7.062, 26.885], [5.994, 8.476, 26.88], [5.993, 9.886, 24.879], [3.997, 5.653, 28.89], [3.997, 7.041, 30.918], [5.992, 8.476, 30.894], [5.991, 9.881, 28.886]]}, "run_times": ["r²SCAN+rVV10 relaxation of a strained layer in VASP, 2 runs (4 to 32 atoms): 65 to 1,574 s each on 16 vCPUs (AMD EPYC, Intel Xeon).", "r²SCAN and HSE06 levels of a strained layer in VASP, 2 runs (4 to 32 atoms): 246 to 3,178 s each on 16 vCPUs (Intel Xeon).", "r²SCAN levels of a strained layer, without and with spin–orbit coupling, in VASP, 2 runs (4 to 32 atoms): 62 to 863 s each on 16 vCPUs (Intel Xeon).", "r²SCAN relaxation of the superlattice in VASP (128 atoms): 2,535 s on 60 vCPUs (AMD EPYC)."]}